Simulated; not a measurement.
{"formula": "SrF2", "space_group": "Fm-3m", "property": "the elastic constants, and the bulk, shear and Young's moduli", "method": {"name": "small strains, starting from the crystal as relaxed in revTPSS", "program": "VASP 6.6.1", "run_in": "revTPSS", "as_run": ["VASP strained the relaxed crystal, in revTPSS."], "in_general": "The cell is strained slightly along each independent direction, its atoms are relaxed, and the elastic constants are read from the stresses, in the ground state's own method and magnetic order. The moduli are Hill's means for a dense polycrystal at 0 K. They say how a perfect crystal gives at first, and nothing of when it yields or breaks. Our DFT code, VASP or ABINIT gives the forces and stresses, and our own scripts fit the constants to them. Outside our DFT code they also relax the atoms, and they correct VASP's stress for its cutoff."}, "notes": ["VASP strained the relaxed crystal, in revTPSS."], "structure": {"cell": {"a": 5.815}, "sites": [["Sr", "4a", 0, 0, 0], ["F", "8c", 0.25, 0.25, 0.25]], "relaxed_in": "revTPSS", "starting_structure": "a measured one from the Crystallography Open Database"}, "values": {"bulk_modulus_in_GPa": 67, "shear_modulus_in_GPa": 36, "Young's_modulus_in_GPa": 91}, "notes_on_the_results": {"notes": ["Elastic constants in GPa (atoms relaxed under strains of about 1%): C₁₁ = 119, C₁₂ = 41.3, C₄₄ = 33.6.", "A polycrystal, by Hill's mean: bulk modulus 67.4 GPa, shear modulus 35.7 GPa, Young's modulus 90.9 GPa, Poisson's ratio 0.27."]}, "run_times": {"this_calculation": ["The learned potential PET-OMat, finite-difference Hessian to precondition DFT's relaxation, 2 runs (3 atoms): 11 s each on 4 vCPUs (AMD EPYC).", "VASP, revTPSS relaxation in a fixed cell for the elastic constants, 2 runs (3 atoms, 7×7×7 k-mesh, 2 steps): 71 to 72 s each on 4 vCPUs (AMD EPYC).", "Together these used 11 vCPU-minutes."]}}